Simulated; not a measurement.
{"material": "amorphous SiO₂/largely crystalline HfO₂ with an oxide layer of 75% Ta and 25% Dy", "family": "dipole layers between amorphous silica and largely crystalline hafnia", "design": {"dopant": "Dy", "codopant": "Ta", "share": 75}, "added_cations_1e14_per_cm2": {"Dy": 1.81, "Ta": 5.44}, "method": "Learned potentials made this structure. NEP89 quenched the two films, and PET-MAD relaxed them, and then, with every mass set to 25 u, melted the middle of the stack at 5000 K, held it at 3200 K for 4.5 ps, cooled it to 1400 K in 9 ps and then to 100 K, and relaxed it. r²SCAN in our DFT code at 500 eV (PAW, Γ point, dipole correction) then relaxed it for up to 12 steps, towards 0.12 eV/Å. Atoms tagged 0 stayed where the potentials put them, and those tagged 2 moved as one body. The undoped stacks' and crystalline oxides' values were calculated beforehand in our DFT code, with the same PAW files. A threshold shift is the vacuum step of a blank, which is the same stack with a layer of HfO₂, less this stack's. The learned potential is poor for open 4f shells, so it melted Y in place of Dy, and only the DFT relaxation tells the two apart. There Dy is trivalent, with its 4f electrons held in the core, so their levels are left out of the gap.", "check_against_measurements": "This method missed its check: for six elements, differences between mean shifts were 0.32 V off, where 0.25 was allowed and predicting no change gives 0.44. That supports a large change's direction, and not its size. The other quantities are unchecked. Measured with Dy alone, in other stacks: about −0.25 V from a 1 nm cap, of which an unknown share reached the interface (Van Elshocht et al., Journal of Vacuum Science and Technology B 27, 209, 2009).", "limits": "There is no silicon channel, gate metal or fixed charge, and the layer was put at the interface by hand. The potentials have no explicit long-range electrostatics. PET-MAD's energies favour large dipoles more than r²SCAN's do, so it probably exaggerates differences between layers. The slab's free faces can set its gap. The melt's height is fixed by an assumed volume for each oxide, which the added thickness mostly repeats.", "note": "This is one small glass. Its step scatters from glass to glass by 0.6 to 1.2 V, depending on the layer, so only the mean of many is a prediction. A state's shares are as our DFT code divides it among the atoms, and another division would give other shares.", "caution": "Some of these results are doubtful; see the notes after them.", "zero_of_the_shifts": "The blank only adds HfO₂ to HfO₂, which should shift nothing, yet its vacuum step lies 0.26 ± 0.05 V from that of the stack with no layer, for an unknown cause. So the zero of these shifts is unsure by about that much, and those from the blank were mostly more negative than the measured ones. This layer's mean shift is negative from the blank and positive from the stack with no layer, so the calculation doesn't show which way it moves a threshold.", "threshold_shift_of_all_cells_V": {"mean": -0.129, "standard_error": 0.079, "cells": 127, "mean_from_the_stack_with_no_layer": 0.136}, "r2SCAN": {"vacuum_step_hafnia_less_silica_eV": -0.732, "slab_gap_eV": 4.23, "highest_filled_state_shares": {"O": 0.95, "Si": 0.0, "Hf": 0.05, "Ta": 0.0, "Dy": 0.0}, "lowest_empty_state_shares": {"O": 0.41, "Si": 0.0, "Hf": 0.25, "Ta": 0.32, "Dy": 0.02}, "threshold_shift_V": -0.152, "largest_force_left_eV_per_angstrom": 0.08, "dopants": {"Dy": {"effective_coordination_number": 4.6, "oxygen_bond_angstrom": 2.216, "share_of_its_oxygens_on_Si": 0.44, "share_of_its_oxygens_on_Hf": 0.11}, "Ta": {"effective_coordination_number": 4.61, "oxygen_bond_angstrom": 1.912, "share_of_its_oxygens_on_Si": 0.08, "share_of_its_oxygens_on_Hf": 0.58}}, "Si_O_Si_bridges": 45, "oxygens_on_one_Si": 6, "O_O_bonds": 0}, "structure_from_the_learned_potentials": {"cell_angstrom": [10.5, 10.5, 30.0], "elements": "O Si O O O O Si O O O Si O O Si O O Si Si Si O O Si O O O Si Si O Si O O O Si O O Si Si O O Si O Si O Si O O O O Si Si O O Si O O Si O O Si O O O O O O O Si O O O Si O O O Hf O O O O O Hf O O Hf O O Hf O O O Hf O O O Hf O O O Hf O Hf O O O O O O O O O O O Hf O O Hf Hf Hf O O Hf O O Hf Hf Hf Hf Hf Hf Hf O O O Hf Hf Hf O O O O O O Hf O Ta O O O O Dy O O Ta O O O O Ta O O Dy O Ta O O O Ta O Ta O", "tags": "01001000101100110111010010110011010010011000100000010010000101110110111111221222111211221221211221211122211212222211212222212122211111112111121211111111111111111111111111", "positions_angstrom": [[7.891, 5.193, 6.544], [9.3, 1.798, 10.618], [6.822, 0.282, 8.274], [1.609, 0.13, 8.224], [1.887, 1.448, 10.499], [0.536, 1.276, 6.103], [8.693, 3.921, 7.208], [8.406, 7.182, 8.245], [3.23, 9.317, 12.205], [0.491, 7.145, 8.138], [8.877, 4.653, 10.331], [7.788, 1.766, 10.088], [2.058, 3.404, 5.594], [9.74, 7.282, 9.184], [9.734, 6.07, 10.312], [6.988, 8.807, 10.113], [4.563, 2.6, 8.483], [10.377, 9.07, 14.409], [3.24, 4.957, 11.802], [7.397, 4.926, 10.911], [5.439, 8.671, 7.977], [9.6, 9.362, 11.605], [3.94, 5.146, 5.455], [1.858, 6.798, 5.865], [5.345, 6.138, 9.687], [4.308, 0.776, 6.154], [6.006, 5.725, 11.116], [0.211, 8.894, 12.732], [6.03, 9.64, 9.128], [7.02, 7.79, 6.071], [5.843, 9.672, 12.396], [4.072, 1.238, 12.093], [7.302, 1.797, 8.54], [10.066, 8.603, 10.19], [4.41, 7.724, 5.71], [0.564, 7.515, 6.541], [6.783, 8.555, 11.716], [9.622, 7.086, 5.913], [4.414, 2.258, 5.405], [3.153, 2.198, 11.194], [9.552, 0.492, 11.574], [1.221, 1.483, 9.027], [6.127, 2.892, 8.58], [3.434, 6.524, 6.191], [4.871, 4.89, 11.931], [3.928, 3.719, 7.528], [5.436, 10.142, 5.797], [4.317, 1.161, 7.746], [8.194, 6.815, 6.665], [3.628, 3.622, 5.939], [8.135, 2.38, 7.256], [2.87, 5.518, 10.3], [0.884, 2.815, 6.523], [3.536, 6.479, 7.801], [10.138, 1.49, 9.28], [1.424, 10.497, 6.602], [8.848, 4.271, 8.769], [2.868, 0.084, 5.866], [5.616, 8.594, 6.36], [9.544, 3.35, 11.116], [0.703, 9.109, 6.284], [6.27, 7.064, 11.984], [2.627, 3.473, 12.032], [4.877, 10.272, 10.099], [10.112, 3.799, 6.435], [3.992, 2.766, 9.952], [3.79, 6.564, 9.367], [1.507, 2.741, 8.04], [3.29, 7.963, 9.914], [8.292, 8.698, 12.215], [4.454, 10.193, 11.699], [0.687, 10.47, 14.703], [10.08, 5.147, 13.981], [5.882, 8.046, 15.324], [10.066, 0.657, 23.065], [8.318, 10.041, 22.778], [8.267, 0.778, 18.902], [6.566, 9.719, 24.59], [8.317, 7.317, 22.586], [8.314, 2.067, 22.579], [7.804, 1.981, 17.212], [0.885, 9.049, 17.69], [3.106, 6.443, 15.928], [4.815, 8.571, 24.167], [1.255, 0.5, 19.083], [8.818, 9.321, 14.723], [1.315, 8.573, 24.171], [1.315, 4.794, 22.781], [9.859, 1.389, 16.955], [4.815, 10.042, 22.776], [8.315, 3.318, 24.165], [6.482, 3.402, 20.795], [8.316, 4.792, 22.779], [6.341, 8.49, 17.713], [8.424, 7.229, 20.413], [3.067, 2.026, 24.534], [3.07, 7.277, 24.543], [6.623, 6.347, 20.859], [6.566, 5.906, 23.07], [3.138, 1.244, 20.998], [10.243, 7.36, 17.09], [2.572, 1.031, 16.83], [4.813, 4.794, 22.78], [6.562, 7.278, 24.538], [6.565, 2.026, 24.533], [3.063, 6.125, 20.98], [5.636, 5.492, 16.385], [4.812, 7.318, 22.583], [8.022, 9.079, 19.916], [4.813, 2.067, 22.579], [10.062, 2.025, 24.538], [1.315, 10.042, 22.778], [3.065, 0.657, 23.064], [1.312, 7.32, 22.588], [10.368, 8.487, 20.299], [8.03, 2.202, 20.449], [8.317, 8.57, 24.169], [10.064, 4.79, 18.713], [3.064, 9.719, 24.591], [1.312, 2.07, 22.581], [4.814, 3.318, 24.165], [10.067, 9.717, 24.594], [10.063, 7.275, 24.547], [1.339, 7.071, 20.396], [10.065, 5.908, 23.073], [1.329, 1.944, 20.465], [1.314, 3.32, 24.167], [6.567, 0.655, 23.063], [3.064, 5.908, 23.072], [4.339, 1.924, 17.491], [8.836, 6.436, 18.621], [0.904, 3.614, 19.599], [6.49, 0.81, 20.896], [4.8, 7.106, 20.367], [6.407, 10.008, 19.061], [4.96, 2.21, 20.458], [6.565, 4.466, 24.592], [4.486, 6.668, 18.465], [5.691, 2.576, 16.091], [6.144, 1.846, 18.551], [4.301, 0.257, 18.643], [10.065, 4.466, 24.595], [9.862, 9.967, 19.041], [3.063, 4.466, 24.594], [7.423, 8.832, 16.09], [10.08, 5.91, 20.879], [9.976, 1.093, 20.871], [2.467, 5.992, 12.787], [3.896, 4.205, 14.532], [1.996, 7.813, 11.556], [8.409, 6.927, 15.887], [2.71, 8.507, 19.763], [2.622, 9.674, 18.328], [8.973, 8.925, 17.449], [7.097, 4.872, 14.073], [7.118, 0.206, 16.466], [0.466, 7.785, 15.186], [4.587, 7.227, 16.681], [3.538, 8.867, 16.931], [3.802, 3.012, 18.959], [1.76, 5.143, 14.801], [1.197, 2.966, 15.221], [0.912, 1.354, 15.954], [5.351, 8.928, 20.278], [10.272, 5.212, 16.66], [8.225, 3.54, 16.031], [5.611, 4.22, 15.106], [0.965, 6.419, 18.548], [8.72, 5.167, 15.162], [8.628, 3.345, 18.848]]}, "structure_after_r2SCAN": {"cell_angstrom": [10.5, 10.5, 30.0], "elements": "O Si O O O O Si O O O Si O O Si O O Si Si Si O O Si O O O Si Si O Si O O O Si O O Si Si O O Si O Si O Si O O O O Si Si O O Si O O Si O O Si O O O O O O O Si O O O Si O O O Hf O O O O O Hf O O Hf O O Hf O O O Hf O O O Hf O O O Hf O Hf O O O O O O O O O O O Hf O O Hf Hf Hf O O Hf O O Hf Hf Hf Hf Hf Hf Hf O O O Hf Hf Hf O O O O O O Hf O Ta O O O O Dy O O Ta O O O O Ta O O Dy O Ta O O O Ta O Ta O", "tags": "01001000101100110111010010110011010010011000100000010010000101110110111111221222111211221221211221211122211212222211212222212122211111112111121211111111111111111111111111", "positions_angstrom": [[7.891, 5.193, 6.544], [9.307, 1.81, 10.607], [6.822, 0.282, 8.274], [1.609, 0.13, 8.224], [1.869, 1.486, 10.511], [0.536, 1.276, 6.103], [8.693, 3.921, 7.208], [8.406, 7.182, 8.245], [3.386, 9.219, 12.283], [0.491, 7.145, 8.138], [8.938, 4.662, 10.321], [7.795, 1.796, 10.082], [2.058, 3.404, 5.594], [9.74, 7.282, 9.184], [9.803, 6.062, 10.293], [7.048, 8.863, 10.116], [4.563, 2.6, 8.483], [10.864, 9.427, 14.301], [3.404, 4.934, 11.787], [7.471, 4.985, 10.879], [5.439, 8.671, 7.977], [9.67, 9.39, 11.601], [3.94, 5.146, 5.455], [1.858, 6.798, 5.865], [5.4, 6.202, 9.647], [4.308, 0.776, 6.154], [6.086, 5.78, 11.061], [0.423, 9.064, 12.625], [6.03, 9.64, 9.128], [7.02, 7.79, 6.071], [5.965, 9.748, 12.386], [4.061, 1.194, 12.098], [7.302, 1.797, 8.54], [10.043, 8.61, 10.172], [4.41, 7.724, 5.71], [0.564, 7.515, 6.541], [6.881, 8.599, 11.726], [9.622, 7.086, 5.913], [4.414, 2.258, 5.405], [3.169, 2.179, 11.207], [9.543, 0.514, 11.563], [1.221, 1.483, 9.027], [6.127, 2.892, 8.58], [3.434, 6.524, 6.191], [5.026, 4.841, 11.844], [3.928, 3.719, 7.528], [5.436, 10.142, 5.797], [4.317, 1.161, 7.746], [8.194, 6.815, 6.665], [3.628, 3.622, 5.939], [8.135, 2.38, 7.256], [2.968, 5.487, 10.3], [0.884, 2.815, 6.523], [3.536, 6.479, 7.801], [10.134, 1.488, 9.263], [1.424, 10.497, 6.602], [8.848, 4.271, 8.769], [2.868, 0.084, 5.866], [5.616, 8.594, 6.36], [9.582, 3.356, 11.106], [0.703, 9.109, 6.284], [6.301, 7.119, 11.946], [2.754, 3.48, 12.071], [4.875, 10.239, 10.109], [10.112, 3.799, 6.435], [3.996, 2.729, 9.951], [3.825, 6.573, 9.359], [1.507, 2.741, 8.04], [3.28, 7.959, 9.896], [8.396, 8.679, 12.254], [4.526, 10.171, 11.727], [1.22, 10.816, 14.501], [10.647, 5.55, 13.931], [6.44, 8.436, 15.268], [10.608, 1.05, 23.031], [8.86, 10.433, 22.744], [8.833, 1.169, 18.832], [7.108, 10.111, 24.556], [8.859, 7.71, 22.552], [8.855, 2.46, 22.545], [8.347, 2.377, 17.15], [1.415, 9.434, 17.65], [3.698, 6.825, 15.903], [5.357, 8.964, 24.134], [1.794, 0.868, 19.072], [9.32, 9.708, 14.616], [1.856, 8.966, 24.137], [1.856, 5.187, 22.747], [10.425, 1.78, 16.811], [5.357, 10.434, 22.742], [8.856, 3.711, 24.131], [7.038, 3.769, 20.726], [8.858, 5.185, 22.745], [6.872, 8.947, 17.646], [8.972, 7.606, 20.376], [3.608, 2.419, 24.501], [3.612, 7.67, 24.509], [7.172, 6.729, 20.824], [7.107, 6.299, 23.036], [3.674, 1.64, 20.963], [10.786, 7.76, 17.053], [3.095, 1.355, 16.789], [5.355, 5.186, 22.746], [7.104, 7.671, 24.504], [7.106, 2.419, 24.499], [3.599, 6.496, 20.943], [6.248, 5.894, 16.364], [5.353, 7.711, 22.549], [8.577, 9.458, 19.872], [5.355, 2.46, 22.545], [10.603, 2.418, 24.504], [1.856, 10.435, 22.744], [3.606, 1.05, 23.03], [1.854, 7.713, 22.555], [10.911, 8.858, 20.266], [8.591, 2.578, 20.405], [8.858, 8.963, 24.135], [10.606, 5.174, 18.658], [3.606, 10.112, 24.557], [1.853, 2.462, 22.547], [5.356, 3.711, 24.131], [10.609, 10.11, 24.56], [10.604, 7.668, 24.513], [1.883, 7.442, 20.36], [10.606, 6.301, 23.039], [1.866, 2.328, 20.432], [1.855, 3.713, 24.133], [7.109, 1.048, 23.029], [3.606, 6.301, 23.038], [4.875, 2.275, 17.448], [9.387, 6.831, 18.566], [1.428, 3.994, 19.563], [7.052, 1.197, 20.856], [5.344, 7.472, 20.343], [6.942, 10.39, 19.072], [5.505, 2.59, 20.413], [7.106, 4.859, 24.559], [5.112, 7.057, 18.428], [6.28, 2.963, 16.118], [6.677, 2.158, 18.499], [4.823, 0.638, 18.646], [10.606, 4.858, 24.561], [10.403, 10.344, 19.019], [3.605, 4.859, 24.561], [7.976, 9.258, 16.037], [10.618, 6.28, 20.832], [10.516, 1.474, 20.836], [2.772, 6.031, 12.792], [4.488, 4.578, 14.597], [2.104, 7.771, 11.613], [8.972, 7.328, 15.838], [3.26, 8.865, 19.717], [3.163, 10.05, 18.296], [9.513, 9.33, 17.383], [7.655, 5.295, 14.006], [7.711, 0.632, 16.308], [0.994, 8.188, 15.123], [5.177, 7.625, 16.642], [4.098, 9.239, 16.918], [4.351, 3.384, 18.896], [2.29, 5.465, 14.909], [1.796, 3.287, 15.155], [1.473, 1.658, 15.827], [5.895, 9.295, 20.255], [10.848, 5.598, 16.595], [8.73, 3.966, 15.972], [6.224, 4.598, 15.113], [1.508, 6.797, 18.506], [9.272, 5.582, 15.098], [9.168, 3.726, 18.787]]}, "notes_on_the_results": {"known_limit": "Where our DFT code holds a lanthanide's 4f shell in the core, it uses pslibrary's PAW files with an added f projector. That projector was set by agreement with VASP, so a repeat in VASP isn't wholly independent. "}, "run_times": ["melt and quench of 2 cells with the learned potential PET-MAD, 64 runs (170 atoms): 2,599 to 6,915 s each on 4 vCPUs (AMD EPYC, Intel Xeon).", "r²SCAN relaxation in our DFT code, 128 runs (170 atoms): 125 to 1,267 s each on 16 vCPUs (AMD EPYC, Intel Xeon).", "HSE06 single point in our DFT code, 4 runs (170 atoms): 543 to 1,200 s each on 16 vCPUs (AMD EPYC, Intel Xeon)."]}